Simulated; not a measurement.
{"series": "Capture at the levels of F_N–S_N in wurtzite GaN", "what_changes": "the charge", "about": "These values are gathered from the members' own records, and the series may have further members that aren't given here. A pair of members is compared in the methods that have both. The methods disagree on it if two put it in opposite orders, each by more than any stated margin, and it's otherwise too close to tell if one is within that margin. Signs are counted likewise. A percentage is null where the mean size is within the margin. Agreement between methods doesn't show that they're right.", "quantities": [{"quantity": "the level above the valence band, in eV", "methods_and_checks": ["DFT, in supercells of 120 to 224 sites, with the screened hybrid HSE06, r²SCAN with 1/ε∞ of exact exchange (DD-r²SCAN), the middle-range hybrid HISS and plain r²SCAN. Each has its own band edges and its own curves, along the line between the two charges' minima. A small v is a vacancy. HSE06's levels passed their lab check, missing 55 measured ones, mostly in Si, Ge and GaN, by 0.13 eV on average (10% of the gap), while HISS's and r²SCAN's failed it. HSE06's differences within a host missed by 0.14 eV, nearly their own mean size, its only three in oxides were about 0.4 eV too shallow, and no gate oxide or silicon nitride was checked."], "members": [{"member": "(+3/+2)", "note": "+2 is never the stable charge. Its own record has further notes.", "HSE06": 2.1, "DD-r²SCAN": 2.3, "HISS": 2.57, "r²SCAN": 1.49}, {"member": "(+2/+1)", "note": "+2 is never the stable charge. Its own record has further notes.", "DD-r²SCAN": 1.81, "HISS": 1.97, "r²SCAN": 1.03}]}, {"quantity": "the mean of the two charges' relaxation energies, in eV", "methods_and_checks": ["DFT, in supercells of 120 to 224 sites, with the screened hybrid HSE06, r²SCAN with 1/ε∞ of exact exchange (DD-r²SCAN), the middle-range hybrid HISS and plain r²SCAN. Each has its own band edges and its own curves, along the line between the two charges' minima. A small v is a vacancy. These missed their lab check: 20 in HSE06, mostly in GaN, were too large by 0.17 eV on average (53% of their mean), as an offset and not a factor, though changes within a host were good to 28%."], "members": [{"member": "(+3/+2)", "note": "+2 is never the stable charge. Its own record has further notes. HSE06's, DD-r²SCAN's, HISS's and r²SCAN's rest on an extended curve."}, {"member": "(+2/+1)", "note": "+2 is never the stable charge. Its own record has further notes.", "HSE06": 1.05, "DD-r²SCAN": 1.09, "HISS": 1.2, "r²SCAN": 0.97}]}, {"quantity": "the classical barrier to capturing an electron, in eV, where the level is in the gap and the curves give one under 2.5", "methods_and_checks": ["DFT, in supercells of 120 to 224 sites, with the screened hybrid HSE06, r²SCAN with 1/ε∞ of exact exchange (DD-r²SCAN), the middle-range hybrid HISS and plain r²SCAN. Each has its own band edges and its own curves, along the line between the two charges' minima. A small v is a vacancy. These missed their lab check: half of 16 in HSE06 were 0.12 to 2.3 eV where the measured activation energy is under 0.09, so a high one doesn't show that the real capture is slow."], "members": [{"member": "(+3/+2)", "note": "+2 is never the stable charge. Its own record has further notes. HSE06's, DD-r²SCAN's, HISS's and r²SCAN's rest on an extended curve.", "HSE06": 0.0, "DD-r²SCAN": 0.0, "HISS": 0.0, "r²SCAN": 0.04}, {"member": "(+2/+1)", "note": "+2 is never the stable charge. Its own record has further notes. DD-r²SCAN's and HISS's rest on an extended curve.", "r²SCAN": 0.04}]}, {"quantity": "the classical barrier to capturing a hole, in eV, where the level is in the gap and the curves give one under 2.5", "methods_and_checks": ["DFT, in supercells of 120 to 224 sites, with the screened hybrid HSE06, r²SCAN with 1/ε∞ of exact exchange (DD-r²SCAN), the middle-range hybrid HISS and plain r²SCAN. Each has its own band edges and its own curves, along the line between the two charges' minima. A small v is a vacancy. These missed their lab check: half of 16 in HSE06 were 0.12 to 2.3 eV where the measured activation energy is under 0.09, so a high one doesn't show that the real capture is slow."], "members": [{"member": "(+3/+2)", "note": "+2 is never the stable charge. Its own record has further notes.", "r²SCAN": 0.0}, {"member": "(+2/+1)", "note": "+2 is never the stable charge. Its own record has further notes. r²SCAN's rests on an extended curve.", "r²SCAN": 0.0}]}]}